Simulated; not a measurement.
{"formula": "Bi2MgSe4", "space_group": "R-3m", "property": "orbital make-up of the electronic states", "method": {"name": "r²SCAN+rVV10, with Löwdin's projections of the states", "program": "our DFT code", "known_error": "In our tests on 61 crystals, our DFT code and VASP agreed within 0.05 eV on a centre and 1 point on a share nine times in ten, but another choice of orbitals often changes a share by 10 to 60% of itself, and typically moves a centre by 0.1 eV, or by 0.3 for an early metal's d and 0.7 for a metal's p."}, "notes": ["Our DFT code projects the states on free atoms' orbitals, made orthogonal by Löwdin's method, and our own script averages over energy, so counts and shares are approximate.", "A shell's centre is the mean energy of the middle 80% of its filled states, over all its element's atoms, and its marks are the means around their 10% and 90% points. Its count includes its share of the bonds, so a formally empty shell has one too.", "Energies are from the valence-band top, and states are counted down to −17 eV. A shell may have gaps between its marks, so its centre is a mean and needn't be a level. Weight in a distant band can pull a mark far out, and the centre too.", "The shares of the highest filled and the lowest empty state are means over any states that are degenerate with them. Those within 0.3 eV can differ, since a flatter band nearby can outweigh that state.", "The rest of the states lies in shells that aren't named, such as most elements' outer s, or in no orbital, as between the atoms. Most metals' empty p shells aren't projected on, so their neighbours' counts and shares take in part of that weight.", "These states are calculated without spin–orbit coupling, which would split Bi 6p and Se 4p, and could mix or swap the make-up of the band edges.", "The remaining notes are on the crystal's structure and ground state.", "The ground state's two gaps alone don't show whether spin–orbit coupling has inverted the bands.", "Without spin–orbit coupling, the gap in r²SCAN+rVV10 of a compound of Pb, Bi or Po can be far wider than the real one, as it is in PbTe and Bi₂Te₃.", "With spin–orbit coupling a gap in r²SCAN+rVV10 is usually too narrow, unless the bands are inverted, so it needn't be nearer the real one than the gap without."], "structure": {"cell": {"a": 4.072, "c": 39.001}, "sites": [["Mg", "3a", 0, 0, 0], ["Bi", "6c", 0, 0, 0.4226], ["Se", "6c", 0, 0, 0.1296], ["Se", "6c", 0, 0, 0.2958]], "relaxed_in": "r²SCAN+rVV10", "starting_structure": "a guess, made by putting other elements into a known structure and scaling its cell"}, "values": {"filled_shells": {"Bi 6s": {"electrons_per_atom": 2.0, "centre_eV": -10.52, "lower_mark_eV": -13.9, "upper_mark_eV": -3.8}, "Bi 6p": {"electrons_per_atom": 2.3, "centre_eV": null, "lower_mark_eV": null, "upper_mark_eV": -2.1}, "Se 4p": {"electrons_per_atom": 4.7, "centre_eV": -2.57, "lower_mark_eV": -4.9, "upper_mark_eV": -1.0}}, "shares_within_0.3_eV_of_the_valence_band_top_percent": {"Se 4p": 81, "Bi 6s": 12, "Bi 6p": 3, "the rest": 3}, "shares_within_0.3_eV_of_the_conduction_band_bottom_percent": {"Bi 6p": 61, "Se 4p": 11, "Bi 6s": 1, "the rest": 28}, "shares_of_the_highest_filled_state_percent": {"Se 4p": 83, "Bi 6s": 14, "the rest": 4}, "shares_of_the_lowest_empty_state_percent": {"Bi 6p": 65, "Se 4p": 2, "the rest": 33}}, "ground_state": {"method": "r²SCAN+rVV10", "program": "our DFT code", "energy_above_hull_meV_per_atom": 12, "magnetic_order": "none"}, "notes_on_the_results": {"notes": ["Part of Bi 6p lies far down, among the s bands, which pull its lower mark down to −11.3 eV, and can pull its centre too, which comes out at −4.24 eV, so neither is given as a value."]}, "run_times": {"this_property": ["Our DFT code, r²SCAN+rVV10 single point with density of states (7 atoms, 7×7×7 k-mesh, 16×16×16 k-mesh for the density of states): 24 s on 16 vCPUs (AMD EPYC)."]}}